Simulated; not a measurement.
{"formula": "Sc2GaF9", "space_group": "P-3m1", "property": "band gap", "method": {"name": "HSE06, without phonons or spin–orbit coupling, but for the values that name the coupling", "program": "dft"}, "values": {"band_gap_eV": 9.08, "gap_type": "indirect, but nearly direct", "valence_top_at": "A", "conduction_bottom_at": "Γ", "least_direct_gap_eV": 9.11, "least_direct_gap_at": "A", "band_gap_with_spin_orbit_eV": 9.07}, "structure": {"cell": {"a": 5.568, "c": 6.831}, "sites": [["Sc", "2d", "1/3", "2/3", 0.3244], ["Ga", "1a", 0, 0, 0], ["F", "3f", 0.5, 0, 0.5], ["F", "6i", 0.1603, 0.8397, 0.1582]], "relaxed_in": "r²SCAN", "starting_structure": "a calculated one, made by putting other elements into a structure from the Materials Project or the Crystallography Open Database and relaxing it with the learned potential PET-OMat"}, "ground_state": {"method": "r²SCAN", "program": "dft", "energy_above_hull_meV_per_atom": 5, "band_gap_eV": 7.23, "magnetic_order": "none"}, "notes_on_the_results": {"notes": ["The gap with spin–orbit coupling is HSE06's, less the 0.01 eV that the coupling takes from the gap in r²SCAN on this structure."], "on_the_method": {"known_error": "In our tests on 19 halides to which it gave over 6 eV, HSE06 was 2 eV narrower than the measured gap on average."}}, "run_times": {"this_property": ["HSE06 single point with band energies (12 atoms, 36 k-points, bands at 3 k-points): 13 s on 16 vCPUs (AMD EPYC).", "r²SCAN+SOC single point with band energies (12 atoms, 4×4×4 k-mesh, with a search for the band edges over many further k-points): 8 s on 16 vCPUs (AMD EPYC).", "Together these used 5.6 vCPU-minutes.", "Of these, the runs added for a study of the band edges with spin–orbit coupling (methods run: r²SCAN+SOC) used 2.1 vCPU-minutes.", "A calculation may also rest on runs that weren't added for it."]}}